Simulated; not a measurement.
{"formula": "ZrNiSn", "space_group": "F-43m", "property": "the elastic constants, and the bulk, shear and Young's moduli, in a hybrid", "method": {"name": "small strains in a hybrid, starting from the crystal as relaxed in HSEsol", "program": "dft", "run_in": "HSEsol", "as_run": ["The DFT code strained the relaxed crystal in HSEsol. Its stresses are corrected for a coarse k-mesh by runs of r²SCAN."], "in_general": "The crystal is strained slightly along each independent direction, in the hybrid that relaxed it and its own magnetic order. Each cell's atoms are relaxed on a coarse k-mesh, and r²SCAN's change of stress on a fine one corrects for that, except in a magnetic or correlated insulator, or where a strain nearly closes r²SCAN's gap. The moduli are Hill's means at 0 K. The DFT code relaxes the crystal and each strained cell's atoms, and gives the stresses. Our own scripts combine them and fit the constants."}, "notes": ["The DFT code strained the relaxed crystal in HSEsol. Its stresses are corrected for a coarse k-mesh by runs of r²SCAN."], "values": {"bulk_modulus_in_GPa": 143, "shear_modulus_in_GPa": 88, "Young's_modulus_in_GPa": 219}, "structure": {"cell": {"a": 6.044}, "sites": [["Zr", "4a", 0, 0, 0], ["Ni", "4c", 0.25, 0.25, 0.25], ["Sn", "4b", 0.5, 0.5, 0.5]], "relaxed_in": "HSEsol", "starting_structure": "a calculated one from the Materials Project"}, "notes_on_the_results": {"notes": ["Elastic constants in GPa (atoms relaxed under strains of about 1%): C₁₁ = 277, C₁₂ = 76.5, C₄₄ = 80.1.", "A polycrystal, by Hill's mean: bulk modulus 143 GPa, shear modulus 87.7 GPa, Young's modulus 219 GPa, Poisson's ratio 0.25.", "Held at the hybrid's lattice and not its own, and with its atoms relaxed, r²SCAN gives a bulk modulus of 153 GPa and a shear modulus of 88.1 GPa."]}, "run_times": {"this_calculation": ["r²SCAN relaxation in a fixed cell for the elastic constants, 3 runs (3 atoms, 1,024 k-points): from 4 s (1 step) to 52 s (5 steps) on 4 vCPUs (AMD EPYC), summing to 94 s.", "HSEsol relaxation in a fixed cell for the elastic constants, 2 runs (3 atoms, 5×5×5 k-mesh, 3 steps): 36 s to 2.2 min each on 16 vCPUs (AMD EPYC).", "r²SCAN single point for the elastic constants, 4 runs (3 atoms): from 2 s (5×5×5 k-mesh) to 6 s (1,024 k-points) on 4 vCPUs (AMD EPYC), summing to 17 s.", "Together these used 52 vCPU-minutes."]}}